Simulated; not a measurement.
{"formula": "Ta2V3B6", "space_group": "Cmmm", "property": "electric field gradients and quadrupole couplings", "method": {"name": "r²SCAN", "program": "dft", "known_error": "In our tests on 74 crystals, 83 quadrupole couplings of various elements lay typically 10% from the measured ones, and within 25% four times in five, though small ones can be far off."}, "notes": ["The gradients are for atoms at rest. Vzz is the tensor's principal value of largest size. A coupling is the size of eQVzz/h, for the isotope's tabulated quadrupole moment Q (Stone, IAEA, INDC(NDS)-0833, 2021). A site's number counts its element's sites in the structure's order.", "Spin–orbit coupling is left out, which can move the gradients at and beside Ta. In our tests it moved some heavy elements' by next to nothing, and Bi's in Bi₂Se₃ by over half."], "caution": "Some of these results are doubtful; see the notes after them.", "structure": {"cell": {"a": 3.037, "b": 21.875, "c": 3.155}, "sites": [["Ta", "4i", 0, 0.3825, 0], ["V", "2a", 0, 0, 0], ["V", "4j", 0, 0.1969, 0.5], ["B", "4i", 0, 0.2729, 0], ["B", "4j", 0, 0.0816, 0.5], ["B", "4j", 0, 0.4609, 0.5]], "relaxed_in": "r²SCAN", "starting_structure": "a calculated one from the Open Quantum Materials Database"}, "values": {"sites": {"Ta": {"Vzz_1e21_V_per_m2": -4.0, "asymmetry": 0.98, "isotope": "181Ta", "quadrupole_coupling_size_MHz": 307, "highest_NQR_line_MHz": 59.0}, "V1": {"Vzz_1e21_V_per_m2": -2.77, "asymmetry": 0.77, "isotope": "51V", "quadrupole_coupling_size_MHz": 3.49, "highest_NQR_line_MHz": 0.7}, "V2": {"Vzz_1e21_V_per_m2": 0.93, "asymmetry": 0.11, "isotope": "51V", "quadrupole_coupling_size_MHz": 1.17, "highest_NQR_line_MHz": 0.25}, "B1": {"Vzz_1e21_V_per_m2": 0.15, "asymmetry": 0.65, "Vzz_axis": "along a", "isotope": "11B", "quadrupole_coupling_size_MHz": 0.145, "highest_NQR_line_MHz": 0.077}, "B2": {"Vzz_1e21_V_per_m2": 0.34, "asymmetry": 0.2, "Vzz_axis": "along b", "isotope": "11B", "quadrupole_coupling_size_MHz": 0.332, "highest_NQR_line_MHz": 0.167}, "B3": {"Vzz_1e21_V_per_m2": -0.44, "asymmetry": 0.23, "Vzz_axis": "along b (towards a neighbouring B)", "isotope": "11B", "quadrupole_coupling_size_MHz": 0.435, "highest_NQR_line_MHz": 0.22}}}, "ground_state": {"method": "r²SCAN", "program": "dft", "energy_above_hull_meV_per_atom": 51, "magnetic_order": "none"}, "notes_on_the_results": {"notes": ["By Löwdin's projections, B1's p orbital along the axis of Vzz holds 0.85 electrons, and the two across it 0.94 each on average; B2's p orbital along the axis of Vzz holds 0.91 electrons, and the two across it 0.90 each on average; B3's p orbital along the axis of Vzz holds 0.90 electrons, and the two across it 0.88 each on average. These counts move charge from anions to cations, so they compare only between sites with like neighbours, and to about 0.03 electron. In our tests an imbalance of under 0.2 electron followed the gradient poorly.", "At Ta, V1 and V2, a coarser mesh of k-points may change the gradient by up to a quarter, or by 0.04 × 10²¹ V/m² where it is small.", "Where the asymmetry is near 1, Vzz's sign and axis say little."]}, "run_times": {"this_property": ["r²SCAN single point with electric field gradients (11 atoms, 2,520 k-points): 15 s on 16 vCPUs (AMD EPYC).", "r²SCAN single point with electric field gradients (11 atoms, 960 k-points): 26 s on 4 vCPUs (AMD EPYC).", "r²SCAN single point (11 atoms, 960 k-points): 26 s on 4 vCPUs (AMD EPYC).", "Together these used 7.5 vCPU-minutes."]}}